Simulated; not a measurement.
{"formula": "CuC10O2N2H8S2", "space_group": "P-1", "property": "orbital make-up of the electronic states", "method": {"name": "r²SCAN+rVV10, with Löwdin's projections of the states", "program": "our DFT code", "known_error": "In our tests on 61 crystals, our DFT code and VASP agreed within 0.05 eV on a centre and 1 point on a share nine times in ten, but another choice of orbitals often changes a share by 10 to 60% of itself, and typically moves a centre by 0.1 eV, or by 0.3 for an early metal's d and 0.7 for a metal's p."}, "notes": ["Our DFT code projects the states on free atoms' orbitals, made orthogonal by Löwdin's method, and our own script averages over energy, so counts and shares are approximate.", "A shell's centre is the mean energy of the middle 80% of its filled states, over all its element's atoms, and its marks are the means around their 10% and 90% points. Its count includes its share of the bonds, so a formally empty shell has one too.", "What a shell has below the lowest energy that is counted, as in the 2s bands of N, O and F, is left out, so its count can be short.", "Energies are from the valence-band top, and states are counted down to −12 eV. A shell may have gaps between its marks, so its centre is a mean and needn't be a level. Weight in a distant band can pull a mark far out, and the centre too.", "The shares of the highest filled and the lowest empty state are means over any states that are degenerate with them. Those within 0.3 eV can differ, since a flatter band nearby can outweigh that state.", "The rest of the states lies in shells that aren't named, such as most elements' outer s, or in no orbital, as between the atoms. Most metals' empty p shells aren't projected on, so their neighbours' counts and shares take in part of that weight.", "The remaining notes are on the crystal's structure and ground state.", "Without a U, the gap in r²SCAN+rVV10 of a compound with moments on an open d shell can be several times too narrow.", "r²SCAN+rVV10 can choose the wrong magnetic order, or give one to a crystal that really has none."], "caution": "The crystal's structure or ground state is in some doubt; see the notes after the results.", "structure": {"cell": {"a": 4.015, "b": 7.508, "c": 8.86, "alpha": 82.53, "beta": 87.98, "gamma": 86.46}, "sites": [["N", "2i", 0.3053, 0.7283, 0.8452], ["H", "2i", 0.0872, 0.3619, 0.4821], ["H", "2i", 0.2518, 0.0508, 0.4365], ["H", "2i", 0.2746, 0.4557, 0.9035], ["H", "2i", 0.3207, 0.6205, 0.3033], ["Cu", "1a", 0, 0, 0], ["C", "2i", 0.2588, 0.3384, 0.3888], ["C", "2i", 0.3503, 0.1643, 0.3649], ["C", "2i", 0.394, 0.5562, 0.8244], ["C", "2i", 0.3867, 0.481, 0.2916], ["C", "2i", 0.4273, 0.8723, 0.754], ["O", "2i", 0.0879, 0.7542, 0.9587], ["S", "2i", 0.3007, 0.0854, 0.7893]], "relaxed_in": "r²SCAN+rVV10", "starting_structure": "a measured one from the Crystallography Open Database"}, "values": {"filled_shells": {"N 2p": {"electrons_per_atom": 2.3, "centre_eV": -7.08, "lower_mark_eV": -9.5, "upper_mark_eV": -2.3}, "H 1s": {"electrons_per_atom": 0.6, "centre_eV": -6.69, "lower_mark_eV": -9.6, "upper_mark_eV": -4.7}, "Cu 3d": {"electrons_per_atom": 9.3, "centre_eV": -2.64, "lower_mark_eV": -4.5, "upper_mark_eV": -1.1}, "C 2p": {"electrons_per_atom": 2.6, "centre_eV": -5.71, "lower_mark_eV": -9.4, "upper_mark_eV": -2.1}, "O 2p": {"electrons_per_atom": 4.6, "centre_eV": -4.23, "lower_mark_eV": -8.8, "upper_mark_eV": -1.0}, "S 3p": {"electrons_per_atom": 4.4, "centre_eV": -2.66, "lower_mark_eV": -5.9, "upper_mark_eV": -0.3}}, "shares_within_0.3_eV_of_the_valence_band_top_percent": {"S 3p": 45, "Cu 3d": 20, "O 2p": 18, "C 2p": 10, "N 2p": 4, "the rest": 3}, "shares_within_0.3_eV_of_the_conduction_band_bottom_percent": {"Cu 3d": 49, "S 3p": 26, "O 2p": 15, "C 2p": 2, "N 2p": 1, "the rest": 6}, "shares_of_the_highest_filled_state_percent": {"S 3p": 51, "Cu 3d": 20, "O 2p": 14, "C 2p": 7, "N 2p": 2, "the rest": 4}, "shares_of_the_lowest_empty_state_percent": {"Cu 3d": 49, "S 3p": 26, "O 2p": 14, "C 2p": 3, "N 2p": 1, "the rest": 6}, "other_spins_edge_below_the_valence_band_top_eV": 0.12, "other_spins_edge_above_the_conduction_band_bottom_eV": 1.11, "top_and_bottom_have_opposite_spins": true}, "ground_state": {"method": "r²SCAN+rVV10", "program": "our DFT code", "energy_above_hull_meV_per_atom": 350, "magnetic_order": "ferromagnetic", "kind_of_order_is_decided_in_this_method": false}, "notes_on_the_results": {"notes": ["The remaining notes are on the crystal's structure and ground state.", "The magnetic order is undecided, since the lowest states are too close to rank with confidence.", "The gap depends on the order: in r²SCAN+rVV10 and on the same k-points, another state, with opposed spins and no net moment, has a gap that is 0.07 eV wider."]}, "run_times": {"this_property": ["Our DFT code, r²SCAN+rVV10 single point with density of states (25 atoms, 72 k-points, 784-point k-mesh for the density of states, spin-polarised): 72 s on 16 vCPUs (AMD EPYC)."]}}